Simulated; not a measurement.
{"formula": "Zr2VRh5", "space_group": "Pbam", "property": "relaxed structure and formation energy", "method": {"name": "r²SCAN", "program": "dft", "known_error": "On magnetic metals in our tests, it missed measured formation enthalpies by 0.08 eV per atom and volumes by 2% on average. Its competing phases and elements may have used any of our builds. Put on one zero, their energies agreed within 0.13 meV per atom in nine of ten, but about one magnetic run in fifty ended in another state."}, "notes": ["A learned potential took the relaxation's first steps, and DFT finished it. No distortion of lower symmetry was looked for, except any that an order of spins or orbitals brings, so the crystal may be unstable against one.", "The hull is built from a list of measured and predicted phases of these elements, in the same method. Most of those were relaxed by a learned potential and then loosely by DFT, which in a few left the potential's cell as it was.", "In our tests the cohesive energies of 22 transition metals missed by 0.4 eV per atom on average, and a compound carries its elements' errors in proportion.", "The states at the Fermi level are averaged over about 0.1 eV.", "A label such as Rh1 counts that element's sites, in the structure's order.", "The formation energy is relative to ω-Zr (lower in r²SCAN than its usual form), bcc V and fcc Rh.", "Our list of phases has no other structure of this formula, so none was compared."], "caution": "Some of these results are doubtful; see the notes after them.", "structure": {"cell": {"a": 5.532, "b": 10.795, "c": 4.133}, "sites": [["Zr", "4g", 0.1657, 0.3558, 0], ["V", "2b", 0, 0, 0.5], ["Rh", "2d", 0, 0.5, 0.5], ["Rh", "4g", 0.1778, 0.1011, 0], ["Rh", "4h", 0.0818, 0.7625, 0.5]], "relaxed_in": "r²SCAN", "before_relaxation": {"source": "a guess, made by putting other elements into another crystal's structure, and relaxing or resizing it with learned potentials", "space_group": "Pbam", "cell": {"a": 5.535, "b": 10.775, "c": 4.148}, "sites": [["Zr", "4g", 0.1675, 0.3562, 0], ["V", "2b", 0, 0, 0.5], ["Rh", "2d", 0, 0.5, 0.5], ["Rh", "4g", 0.1792, 0.1019, 0], ["Rh", "4h", 0.0791, 0.7625, 0.5]]}}, "values": {"formation_energy_eV_per_atom": -0.74, "energy_above_hull_meV_per_atom": 0, "cohesive_energy_eV_per_atom": 6.15, "band_gap_eV": 0.0, "states_at_fermi_level_per_eV_per_atom": 0.54, "unenhanced_sommerfeld_coefficient_mJ_per_K2_per_mol_of_atoms": 1.27, "density_g_per_cm3": 10.06, "volume_Å3_per_atom": 15.42, "magnetic_order": "ferromagnetic", "kind_of_order_is_decided_in_this_method": false, "net_moment_μB_per_formula_unit": 0.45, "dimensions_of_bonding": 3, "is_polar": false, "nearest_neighbours_Å": {"V–Rh": 2.54, "Zr–Rh": 2.69}, "neighbours": {"Zr": "10 Rh at 2.69 to 2.87 Å and 2 V at 3.18 Å", "V": "8 Rh (4 at 2.54, 2 at 2.60 and 2 at 2.77 Å) and 4 Zr at 3.18 Å [distorted cuboctahedron]", "Rh1": "4 Zr at 2.74 Å, 2 V at 2.77 Å and 6 Rh (2 at 2.87 and 4 at 2.94 Å) [cuboctahedron]", "Rh2": "2 V at 2.54 Å, 4 Zr at 2.74 to 2.87 Å and 7 Rh (2 at 2.92, 3 at 2.94 and 2 at 3.01 Å)", "Rh3": "1 V at 2.60 Å, 4 Zr (2 at 2.69 and 2 at 2.79 Å) and 7 Rh at 2.78 to 3.01 Å"}, "shortest_distances_of_other_pairs_Å": {"Zr–Zr": 3.59}, "lowest_mixture_of_other_formulas": [{"formula": "Zr3Rh5", "space_group": "Cmcm", "share_of_atoms": 0.5, "formation_energy_eV_per_atom": -0.865, "structure_is_from": "the Materials Project"}, {"formula": "VRh", "space_group": "Cmmm", "share_of_atoms": 0.25, "formation_energy_eV_per_atom": -0.442, "structure_is_from": "the Materials Project"}, {"formula": "ZrRh3", "space_group": "Pm-3m", "share_of_atoms": 0.25, "formation_energy_eV_per_atom": -0.74, "structure_is_from": "the Materials Project"}], "energy_above_that_mixture_meV_per_atom": -11}, "notes_on_the_results": {"notes": ["The relaxed crystal is itself among the listed phases, one built by analogy with a form of Zr₂Rh₅Sn.", "The magnetic order is undecided, since the lowest states are too close to rank with confidence. DFT often gives a metal weak moments that the real one lacks, so this one's may not be real."]}, "run_times": {"relaxation_and_ground_state": ["The learned potential PET-OMat, first guess at the structure, which DFT may not use (16 atoms): 7 s on 4 vCPUs (AMD EPYC).", "r²SCAN single point, 2 runs (16 atoms): 22 s (140 k-points, light settings) and 25 s (40 k-points, spin-polarised) on 4 vCPUs (Intel Xeon).", "r²SCAN single point, 13 runs (spin-polarised): from 11 s (16 atoms, 160 k-points, light settings) to 2.1 min (32 atoms, 192 k-points) on 16 vCPUs, summing to 7.4 min.", "r²SCAN relaxation (16 atoms, 168 k-points, spin-polarised, 5 steps): 41 s on 16 vCPUs (Intel Xeon).", "r²SCAN single point, 2 runs (32 atoms, spin-polarised, light settings): 3.2 min (96 k-points) and 6.3 min (84 k-points) on 16 vCPUs (AMD EPYC).", "r²SCAN single point with band energies (16 atoms, 384 k-points, bands at 182 k-points, spin-polarised): 55 s on 16 vCPUs (AMD EPYC).", "Together these used 5.0 vCPU-hours."]}}